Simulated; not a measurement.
{"formula": "ScNiCu", "space_group": "Cmcm", "property": "plasma frequency and Fermi velocity", "method": {"name": "r²SCAN", "program": "The DFT code and BoltzTraP2 26.3.1", "known_error": "In our tests on 28 metals, its plasma frequencies missed the measured ones by 13% in the median and were mostly too high, most of all in the magnets Fe and FeSn, at 1.7 and 2.6 times the measured."}, "notes": ["BoltzTraP2 interpolated the bands from 1020 irreducible k-points. The sums over the Fermi surface are at 300 K, without spin–orbit coupling. The plasma frequency is Drude's, unscreened. All electrons are taken to have one mean free path λ, which isn't calculated. Correlations that make electrons heavier are left out."], "values": {"plasma_frequency_eV": 4.21, "rms_fermi_velocity_1e5_m_per_s": 3.81, "resistivity_times_mean_free_path_1e-16_ohm_m2": 11.4, "lowest_plasma_frequency_eV": 3.71, "highest_plasma_frequency_eV": 4.45, "resistivity_times_mean_free_path_along_best_axis_1e-16_ohm_m2": 9.6, "resistivity_times_mean_free_path_along_worst_axis_1e-16_ohm_m2": 15.2}, "structure": {"cell": {"a": 3.939, "b": 8.754, "c": 5.051}, "sites": [["Sc", "4c", 0, 0.2937, 0.25], ["Ni", "4c", 0, 0.5885, 0.25], ["Cu", "4a", 0, 0, 0]], "relaxed_in": "r²SCAN", "starting_structure": "a calculated one from the Alexandria database"}, "ground_state": {"method": "r²SCAN", "program": "dft", "energy_above_hull_meV_per_atom": 14, "magnetic_order": "none"}, "notes_on_the_results": {"notes": ["The plasma frequency is 4.45 eV along c, 4.43 along a and 3.71 along b, with a root mean square of 4.21. On their own k-mesh, these sums have 0.68 states per eV and atom at the Fermi level.", "The resistivity times λ is 9.60 × 10⁻¹⁶ Ω m² along c, 10.7 along a and 15.2 along b, with a harmonic mean of 11.4."]}, "run_times": {"this_property": ["r²SCAN single point with band energies, 3 runs (6 atoms, 480 k-points): from 21 s (bands at 172 k-points) to 22 s (bands at 320 k-points) on 4 vCPUs (AMD EPYC), summing to 64 s.", "r²SCAN single point with band energies, 2 runs (6 atoms, 480 k-points): 8 s (bands at 384 k-points) and 11 s (bands at 1,020 k-points) on 16 vCPUs (AMD EPYC).", "BoltzTraP2, band interpolation and Boltzmann transport, 3 runs (6 atoms, 5 bands): from 5 s (172 irreducible k-points) to 8 s (1,020 irreducible k-points) on 4 vCPUs (Intel Xeon), summing to 18 s.", "Together these used 11 vCPU-minutes."]}}